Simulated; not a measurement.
{"formula": "Ac3AsS5Cl2", "space_group": "Cc", "property": "relaxed structure and formation energy", "method": {"name": "r²SCAN+rVV10", "program": "dft", "known_error": "On compounds with a large volume per atom in our tests, it missed measured formation enthalpies by 0.06 eV per atom and volumes by 1.7% on average."}, "notes": ["A learned potential took the relaxation's first steps, and DFT finished it. No distortion of lower symmetry was looked for, except any that an order of spins or orbitals brings, so the crystal may be unstable against one.", "The values with spin–orbit coupling rest on a further run, with no atom moved. All the others leave it out.", "The hull is built from a list of measured and predicted phases of these elements, in the same method. Most of those were relaxed by a learned potential and then loosely by DFT, which in a few left the potential's cell as it was.", "A label such as Ac1 counts that element's sites, in the structure's order.", "Our list of phases has no other structure of this formula, so none was compared.", "Actinium has no stable isotope, so this crystal is radioactive.", "The gap in r²SCAN+rVV10 is typically 20 to 30% too narrow, by our tests."], "values": {"formation_energy_eV_per_atom": -2.162, "energy_above_hull_meV_per_atom": 0, "cohesive_energy_eV_per_atom": 5.12, "band_gap_eV": 2.69, "gap_is_direct": false, "least_direct_gap_eV": 2.78, "density_g_per_cm3": 5.5, "volume_Å3_per_atom": 27.11, "magnetic_order": "none", "formation_energy_with_spin_orbit_eV_per_atom": -2.157, "band_gap_with_spin_orbit_eV": 2.67, "least_direct_gap_with_spin_orbit_eV": 2.76, "dimensions_of_bonding": 3, "is_polar": true, "nearest_neighbours_Å": {"As–S": 2.27, "Ac–S": 2.9, "Ac–Cl": 3.02}, "neighbours": {"Ac1": "7 S at 2.91 to 3.16 Å, 2 As at 3.69 and 3.73 Å and 1 Cl at 3.80 Å [1 more As at 3.86 Å]", "Ac2": "5 S at 2.95 to 3.21 Å and 3 Cl (1 at 3.02, 1 at 3.08 and 1 at 3.23 Å)", "Ac3": "5 S at 2.90 to 3.16 Å and 3 Cl (2 at 3.02 and 1 at 3.42 Å)", "As": "3 S (2 at 2.27 and 1 at 2.28 Å) and 2 Ac at 3.69 and 3.73 Å", "S1, S4 and S5": "1 As at 2.27 to 2.28 Å and 3 Ac at 3.01 to 3.21 Å", "S2 and S3": "4 Ac at 2.90 to 3.08 Å", "Cl1": "4 Ac at 3.02 to 3.80 Å", "Cl2": "3 Ac (2 at 3.02 and 1 at 3.23 Å)"}, "lowest_mixture_of_other_formulas": [{"formula": "AcS2", "space_group": "Pnma", "share_of_atoms": 0.636, "formation_energy_eV_per_atom": -2.207, "structure_is_by_analogy": true}, {"formula": "AcCl3", "space_group": "P6_3/m", "share_of_atoms": 0.242, "formation_energy_eV_per_atom": -2.962, "structure_is_from": "the Materials Project"}, {"formula": "As4S4", "space_group": "P2_1/c", "share_of_atoms": 0.061, "formation_energy_eV_per_atom": -0.163, "structure_is_from": "the Materials Project"}, {"formula": "As", "share_of_atoms": 0.061}], "energy_above_that_mixture_meV_per_atom": -30}, "structure": {"cell": {"a": 22.775, "b": 7.232, "c": 7.334, "beta": 99.18}, "sites": [["Ac", "4a", 0, 0.204, 0], ["Ac", "4a", 0.1525, 0.2115, 0.6493], ["Ac", "4a", 0.299, 0.213, 0.1441], ["As", "4a", 0.4522, 0.1916, 0.953], ["S", "4a", 0.0285, 0.4187, 0.6632], ["S", "4a", 0.0728, 0.0541, 0.3284], ["S", "4a", 0.229, 0.0508, 0.4006], ["S", "4a", 0.387, 0.0408, 0.4771], ["S", "4a", 0.4178, 0.414, 0.129], ["Cl", "4a", 0.1581, 0.3828, 0.0268], ["Cl", "4a", 0.2821, 0.3958, 0.7697]], "relaxed_in": "r²SCAN+rVV10", "before_relaxation": {"source": "a guess, made by putting other elements into another crystal's structure, and relaxing or resizing it with learned potentials", "space_group": "Cc", "cell": {"a": 22.886, "b": 7.257, "c": 7.373, "beta": 99.13}, "sites": [["Ac", "4a", 0, 0.1978, 0], ["Ac", "4a", 0.1516, 0.2044, 0.6644], ["Ac", "4a", 0.2984, 0.2088, 0.1495], ["As", "4a", 0.4525, 0.1843, 0.9581], ["S", "4a", 0.0277, 0.4219, 0.6701], ["S", "4a", 0.073, 0.0621, 0.3356], ["S", "4a", 0.2286, 0.0571, 0.4095], ["S", "4a", 0.3869, 0.0456, 0.4809], ["S", "4a", 0.4179, 0.4107, 0.1291], ["Cl", "4a", 0.1552, 0.3779, 0.0371], ["Cl", "4a", 0.2797, 0.3953, 0.778]]}}, "notes_on_the_results": {"notes": ["Through its 7 S and 1 Cl, Ac1 shares a face with 1 Ac, edges with 5 Ac and 2 As, and corners with 6 Ac and 1 As. Through its 5 S and 3 Cl, Ac2 shares faces with 2 Ac, edges with 6 Ac, and corners with 4 Ac and 1 As. Through its 5 S and 3 Cl, Ac3 shares a face with 1 Ac, edges with 5 Ac and 1 As, and corners with 6 Ac and 1 As. Through its 3 S, As shares edges with 3 Ac, and corners with 3 Ac.", "The formation energy is relative to fcc Ac, grey As, orthorhombic S₈ and Cl₂ molecules.", "The relaxed crystal is itself among the listed phases, one built by analogy with a form of Pr₃AsS₅Cl₂.", "No moments survive from a start with parallel spins.", "The band gap is indirect, from Γ to the zone-boundary point k = (1, 0, 0). At their nearest, the two edges' k-points lie 0.28 Å⁻¹ apart. The least direct gap lies at the zone-boundary point k = (1, 0, 0). Here k is in the reciprocal axes of the conventional cell."]}, "run_times": {"relaxation_and_ground_state": ["The learned potential PET-MAD, first guess at the structure, which DFT may not use (22 atoms): 9 s on 4 vCPUs (Intel Xeon).", "r²SCAN+rVV10 single point, 2 runs (22 atoms): 25 s (75 k-points) and 87 s (15 k-points, spin-polarised) on 16 vCPUs.", "r²SCAN+rVV10 single point (22 atoms, 15 k-points): 3.3 min on 4 vCPUs (Intel Xeon).", "r²SCAN+rVV10 relaxation (22 atoms, 15 k-points, 8 steps): 5.2 min on 16 vCPUs (Intel Xeon).", "r²SCAN+rVV10 single point with band energies, 3 runs (22 atoms, 15 k-points): from 23 s (bands at 15 k-points) to 2.2 min (bands at 49 k-points) on 16 vCPUs, summing to 3.4 min.", "r²SCAN+rVV10+SOC single point with band energies (22 atoms, 15 k-points, bands at 10 k-points): 6.6 min on 16 vCPUs (Intel Xeon).", "Together these used 4.8 vCPU-hours."]}}